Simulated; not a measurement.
{"formula": "La6CoIrPt2", "space_group": "R3", "property": "electric field gradients and quadrupole couplings", "method": {"name": "r²SCAN", "program": "dft", "known_error": "These runs use's own PAW data, which differ from the ground state's."}, "notes": ["The gradients are for atoms at rest. Vzz is the tensor's principal value of largest size. A coupling is the size of eQVzz/h, for the isotope's tabulated quadrupole moment Q (Stone, IAEA, INDC(NDS)-0833, 2021). A site's number counts its element's sites in the structure's order.", "Spin–orbit coupling is left out, which can move the gradients at and beside Ir and Pt. In our tests it moved some heavy elements' by next to nothing, and Bi's in Bi₂Se₃ by over half.", "The remaining notes are on the crystal's structure and ground state.", "r²SCAN puts the magnetic metals Cr, Fe and Co too low in energy beside many of their compounds, so one that has been made can seem unstable, most of all where that element is among its competing phases."], "values": {"sites": {"La1": {"Vzz_1e21_V_per_m2": 6.52, "asymmetry": 0.4, "isotope": "139La", "quadrupole_coupling_size_MHz": 32.5, "highest_NQR_line_MHz": 6.85}, "La2": {"Vzz_1e21_V_per_m2": 7.87, "asymmetry": 0.57, "isotope": "139La", "quadrupole_coupling_size_MHz": 39.2, "highest_NQR_line_MHz": 8.12}, "Co": {"Vzz_1e21_V_per_m2": 0.6, "asymmetry": 0.0, "isotope": "59Co", "quadrupole_coupling_size_MHz": 6.09, "highest_NQR_line_MHz": 1.31}, "Ir": {"Vzz_1e21_V_per_m2": 0.25, "asymmetry": 0.0, "Vzz_axis": "along c", "isotope": "191Ir", "quadrupole_coupling_size_MHz": 4.96, "highest_NQR_line_MHz": 2.48}, "Pt1": {"Vzz_1e21_V_per_m2": -3.93, "asymmetry": 0.0}, "Pt2": {"Vzz_1e21_V_per_m2": -4.61, "asymmetry": 0.0}}}, "structure": {"cell": {"a": 7.273, "c": 19.973}, "sites": [["La", "9b", -0.0015, 0.357, 0], ["La", "9b", 0.0296, 0.6842, 0.8349], ["Co", "3a", 0, 0, 0.2583], ["Ir", "3a", 0, 0, 0.7569], ["Pt", "3a", 0, 0, 0.0722], ["Pt", "3a", 0, 0, 0.5736]], "relaxed_in": "r²SCAN", "starting_structure": "a calculated one from the Alexandria database"}, "ground_state": {"method": "r²SCAN", "program": "dft", "energy_above_hull_meV_per_atom": 100, "magnetic_order": "none"}, "notes_on_the_results": {"notes": ["By Löwdin's projections in the DFT code, Ir's d orbitals hold 8.13 electrons, and dxy + dx²−y² − (dxz + dyz)/2 − dz² is +0.01, with z along the axis of Vzz. These counts move charge from anions to cations, so they compare only between sites with like neighbours, and to about 0.03 electron. A positive imbalance makes Vzz more positive, but uneven p orbitals, which aren't counted, often outweigh it.", "The gradient at Pt1 and Pt2 is what is left of large parts that cancel.", "The gradient at Ir is less sure than the known error says.", "At La1, La2, Co, Pt1 and Pt2, a coarser mesh of k-points may change the gradient by up to a quarter, or by 0.04 × 10²¹ V/m² where it is small.", "We haven't compared a gradient at Pt1 and Pt2 with measurement, so the known error doesn't cover it."]}, "run_times": {"this_property": ["r²SCAN single point with electric field gradients (10 atoms, 12×12×12 k-mesh): 85 s on 16 vCPUs (Intel Xeon).", "r²SCAN single point with electric field gradients on a coarser k-mesh as a check (10 atoms, 9×9×9 k-mesh): 5.9 min on 4 vCPUs (Intel Xeon).", "r²SCAN single point (10 atoms, 7×7×7 k-mesh): 30 s on 16 vCPUs (AMD EPYC).", "Together these used 54 vCPU-minutes."]}}